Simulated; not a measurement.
{"material": "amorphous Al₁O₁.₂₉N₀.₁₄ on 4H-SiC", "family": "amorphous insulators on GaN and silicon carbide", "design": {"channel": "4H-SiC", "host": "Al", "guest": "Al", "share": 0.2, "nitrogen": 0.1}, "what": "one periodic stack of amorphous Al₁O₁.₂₉N₀.₁₄ and 4H-SiC(0001), with two interfaces", "formula": "Al48C120H24N8O72Si120", "method": "Quenched from the melt with the learned potential PET-MAD, and partly relaxed in r²SCAN with the channel's inner planes held. The barriers use this stack's line-up, HSE06 edges for the channel, and dielectric-dependent PBE0 edges for the vibrating glass. The channel is two mirrored halves, whose backs are capped with hydrogen and face each other across a gap.", "check_against_measurements": {"summary": "Barriers for holes were compared with 18 photoemission values from three groups, mostly of simple oxides on GaN. A change of insulator within one group's values was 0.63 eV off, against 1.03 eV for predicting no change, but among the metal oxides alone it was hardly better than predicting no change. Barriers for electrons failed the same check (1.6 eV off, no better than no change), and oxynitrides, the interface's own dipole and the other properties are unchecked.", "properties": {"barrier for holes": {"bar": "missed, with an error in a change of 0.63 eV, where 0.5 was allowed and predicting no change gives 1.03", "least_change_taken_as_resolved": "0.65 eV"}}, "failed": {"barrier for electrons": "an error in a change of 1.63 eV, against a bar of 0.50 and 1.60 for predicting no change"}}, "known_limit": "Against 12 measured cases on GaN and SiC, ten of this method's conduction edges were within about 0.8 eV, as often high as low. MgO's was about 3 eV too low, and that of an oxide of Al and Ti 1.5 eV too high. So a change in the barrier for electrons between insulators was no better than predicting none.", "caveats": ["By our own rule, a cell is partly crystallised if its cations' strongest Bragg peak is over half a perfect crystal's. Glassy ones have 0.15 to 0.4 of it, and some lie between.", "The hybrid's gaps of these glasses can miss those of real films by about 2 eV either way. Silica's is 9.9 eV against a measured 8.9 (Afanas'ev and Stesmans, 2000), and MgO's barriers on GaN are 2.3 eV for holes and 0.1 for electrons, against a measured 1.2 and 2.8 (Supardan and colleagues, 2019)."], "against_photoemission": "This very pair wasn't compared. In the check's Al₂O₃ on 4H-SiC, the insulator's conduction edge over the channel's valence edge is 0.82 eV below one group's measured value, and the barrier for holes is 0.71 eV above one group's measured value. Nitrogen moves the valence edge, and this design may miss by another amount.", "quench_ps": 13.8, "partly_crystallised": false, "strongest_bragg_peak_of_the_cations": 0.156, "barriers_ev": {"electrons": 0.018, "holes": 3.322}, "r2scan_gap_at_one_k_point_ev": 2.524, "largest_force_left_ev_angstrom": 0.024, "structure_from_learned_potential": {"lattice_angstrom": [[9.228, 5.328, 0.0], [-9.228, 5.328, 0.0], [0.0, 0.0, 44.842]], "sites_fractional": [["Si", 0.0009, 0.5045, 0.6094], ["Si", 0.1684, 0.8363, 0.6099], ["Si", 0.0002, 0.0018, 0.6087], ["Si", 0.1731, 0.341, 0.609], ["Si", 0.3348, 0.6704, 0.6129], ["Si", 0.3341, 0.168, 0.6129], ["Si", 0.5038, 0.5065, 0.6123], ["Si", 0.6693, 0.8382, 0.6114], ["Si", 0.5044, 0.0096, 0.6115], ["Si", 0.6753, 0.3381, 0.6118], ["Si", 0.8327, 0.6687, 0.6124], ["Si", 0.8337, 0.1681, 0.6125], ["C", 0.1694, 0.6699, 0.5967], ["C", 0.3357, 0.0039, 0.5973], ["C", 0.1689, 0.1702, 0.5969], ["C", 0.3391, 0.5062, 0.5968], ["C", 0.5015, 0.8388, 0.5985], ["C", 0.5037, 0.3368, 0.5995], ["C", 0.6682, 0.6701, 0.5976], ["C", 0.8351, 0.0042, 0.5969], ["C", 0.6712, 0.1714, 0.5968], ["C", 0.8347, 0.5046, 0.5966], ["C", 0.9997, 0.8349, 0.5966], ["C", 0.0016, 0.3356, 0.5978], ["Si", 0.1675, 0.6673, 0.5549], ["Si", 0.334, 0.0008, 0.5552], ["Si", 0.1674, 0.1671, 0.5548], ["Si", 0.3348, 0.5015, 0.555], ["Si", 0.4998, 0.8342, 0.5558], ["Si", 0.5007, 0.3339, 0.556], ["Si", 0.6667, 0.6669, 0.5554], ["Si", 0.8332, 0.0008, 0.5549], ["Si", 0.6674, 0.1674, 0.5551], ["Si", 0.8331, 0.5008, 0.5549], ["Si", 0.9994, 0.8329, 0.5547], ["Si", 0.9997, 0.3332, 0.5551], ["C", 0.1667, 0.5, 0.5411], ["C", 0.3333, 0.8333, 0.5411], ["C", 0.1667, 1.0, 0.5411], ["C", 0.3333, 0.3333, 0.5411], ["C", 0.5, 0.6667, 0.5411], ["C", 0.5, 0.1667, 0.5411], ["C", 0.6667, 0.5, 0.5411], ["C", 0.8333, 0.8333, 0.5411], ["C", 0.6667, 1.0, 0.5411], ["C", 0.8333, 0.3333, 0.5411], ["C", 0.0, 0.6667, 0.5411], ["C", 0.0, 0.1667, 0.5411], ["Si", 0.1667, 0.5, 0.4988], ["Si", 0.3333, 0.8333, 0.4988], ["Si", 0.1667, 1.0, 0.4988], ["Si", 0.3333, 0.3333, 0.4988], ["Si", 0.5, 0.6667, 0.4988], ["Si", 0.5, 0.1667, 0.4988], ["Si", 0.6667, 0.5, 0.4988], ["Si", 0.8333, 0.8333, 0.4988], ["Si", 0.6667, 1.0, 0.4988], ["Si", 0.8333, 0.3333, 0.4988], ["Si", 0.0, 0.6667, 0.4988], ["Si", 0.0, 0.1667, 0.4988], ["C", 0.1667, 0.6667, 0.4848], ["C", 0.3333, 0.0, 0.4848], ["C", 0.1667, 0.1667, 0.4848], ["C", 0.3333, 0.5, 0.4848], ["C", 0.5, 0.8333, 0.4848], ["C", 0.5, 0.3333, 0.4848], ["C", 0.6667, 0.6667, 0.4848], ["C", 0.8333, 0.0, 0.4848], ["C", 0.6667, 0.1667, 0.4848], ["C", 0.8333, 0.5, 0.4848], ["C", 0.0, 0.8333, 0.4848], ["C", 0.0, 0.3333, 0.4848], ["Si", 0.1667, 0.6667, 0.4427], ["Si", 0.3333, 0.0, 0.4427], ["Si", 0.1667, 0.1667, 0.4427], ["Si", 0.3333, 0.5, 0.4427], ["Si", 0.5, 0.8333, 0.4427], ["Si", 0.5, 0.3333, 0.4427], ["Si", 0.6667, 0.6667, 0.4427], ["Si", 0.8333, 0.0, 0.4427], ["Si", 0.6667, 0.1667, 0.4427], ["Si", 0.8333, 0.5, 0.4427], ["Si", 0.0, 0.8333, 0.4427], ["Si", 0.0, 0.3333, 0.4427], ["C", 1.0, 0.5, 0.4288], ["C", 0.1667, 0.8333, 0.4288], ["C", 0.0, 0.0, 0.4288], ["C", 0.1667, 0.3333, 0.4288], ["C", 0.3333, 0.6667, 0.4288], ["C", 0.3333, 0.1667, 0.4288], ["C", 0.5, 0.5, 0.4288], ["C", 0.6667, 0.8333, 0.4288], ["C", 0.5, 1.0, 0.4288], ["C", 0.6667, 0.3333, 0.4288], ["C", 0.8333, 0.6667, 0.4288], ["C", 0.8333, 0.1667, 0.4288], ["Si", 1.0, 0.5, 0.3865], ["Si", 0.1667, 0.8333, 0.3865], ["Si", 0.0, 0.0, 0.3865], ["Si", 0.1667, 0.3333, 0.3865], ["Si", 0.3333, 0.6667, 0.3865], ["Si", 0.3333, 0.1667, 0.3865], ["Si", 0.5, 0.5, 0.3865], ["Si", 0.6667, 0.8333, 0.3865], ["Si", 0.5, 1.0, 0.3865], ["Si", 0.6667, 0.3333, 0.3865], ["Si", 0.8333, 0.6667, 0.3865], ["Si", 0.8333, 0.1667, 0.3865], ["C", 0.1667, 0.6667, 0.3725], ["C", 0.3333, 0.0, 0.3725], ["C", 0.1667, 0.1667, 0.3725], ["C", 0.3333, 0.5, 0.3725], ["C", 0.5, 0.8333, 0.3725], ["C", 0.5, 0.3333, 0.3725], ["C", 0.6667, 0.6667, 0.3725], ["C", 0.8333, 0.0, 0.3725], ["C", 0.6667, 0.1667, 0.3725], ["C", 0.8333, 0.5, 0.3725], ["C", 0.0, 0.8333, 0.3725], ["C", 0.0, 0.3333, 0.3725], ["H", 0.1667, 0.6667, 0.3486], ["H", 0.3333, 0.0, 0.3486], ["H", 0.1667, 0.1667, 0.3486], ["H", 0.3333, 0.5, 0.3486], ["H", 0.5, 0.8333, 0.3486], ["H", 0.5, 0.3333, 0.3486], ["H", 0.6667, 0.6667, 0.3486], ["H", 0.8333, 0.0, 0.3486], ["H", 0.6667, 0.1667, 0.3486], ["H", 0.8333, 0.5, 0.3486], ["H", 0.0, 0.8333, 0.3486], ["H", 0.0, 0.3333, 0.3486], ["Si", 0.0045, 0.4999, 0.9981], ["Si", 0.1608, 0.8333, 0.0005], ["Si", 0.9947, 0.9996, 0.0008], ["Si", 0.1677, 0.3325, 0.0003], ["Si", 0.3335, 0.6665, 0.0014], ["Si", 0.3351, 0.1643, 0.9979], ["Si", 0.5013, 0.5057, 0.0003], ["Si", 0.6649, 0.8388, 0.0009], ["Si", 0.4914, 0.9931, 0.9986], ["Si", 0.6618, 0.335, 0.9972], ["Si", 0.8349, 0.6723, 0.0017], ["Si", 0.8379, 0.1688, 0.9992], ["C", 0.166, 0.6684, 0.0137], ["C", 0.3305, 0.9987, 0.0138], ["C", 0.1675, 0.1645, 0.0126], ["C", 0.3334, 0.5007, 0.0148], ["C", 0.4976, 0.8335, 0.0147], ["C", 0.4977, 0.3335, 0.013], ["C", 0.6678, 0.6718, 0.0148], ["C", 0.8316, 0.0014, 0.0153], ["C", 0.6631, 0.1663, 0.0106], ["C", 0.8328, 0.4994, 0.0117], ["C", 0.9989, 0.8354, 0.0153], ["C", 0.0011, 0.3348, 0.0144], ["Si", 0.1664, 0.6668, 0.056], ["Si", 0.333, 0.9999, 0.0559], ["Si", 0.1672, 0.1663, 0.0556], ["Si", 0.3333, 0.5, 0.0564], ["Si", 0.4996, 0.8335, 0.0565], ["Si", 0.4994, 0.3328, 0.0555], ["Si", 0.6669, 0.6679, 0.0565], ["Si", 0.8331, 0.0003, 0.0566], ["Si", 0.6658, 0.1669, 0.0548], ["Si", 0.833, 0.4989, 0.0553], ["Si", 0.9998, 0.8338, 0.0568], ["Si", 0.0001, 0.3337, 0.0559], ["C", 0.1667, 0.5, 0.0701], ["C", 0.3333, 0.8333, 0.0701], ["C", 0.1667, 1.0, 0.0701], ["C", 0.3333, 0.3333, 0.0701], ["C", 0.5, 0.6667, 0.0701], ["C", 0.5, 0.1667, 0.0701], ["C", 0.6667, 0.5, 0.0701], ["C", 0.8333, 0.8333, 0.0701], ["C", 0.6667, 1.0, 0.0701], ["C", 0.8333, 0.3333, 0.0701], ["C", 0.0, 0.6667, 0.0701], ["C", 0.0, 0.1667, 0.0701], ["Si", 0.1667, 0.5, 0.1123], ["Si", 0.3333, 0.8333, 0.1123], ["Si", 0.1667, 1.0, 0.1123], ["Si", 0.3333, 0.3333, 0.1123], ["Si", 0.5, 0.6667, 0.1123], ["Si", 0.5, 0.1667, 0.1123], ["Si", 0.6667, 0.5, 0.1123], ["Si", 0.8333, 0.8333, 0.1123], ["Si", 0.6667, 1.0, 0.1123], ["Si", 0.8333, 0.3333, 0.1123], ["Si", 0.0, 0.6667, 0.1123], ["Si", 0.0, 0.1667, 0.1123], ["C", 0.1667, 0.6667, 0.1264], ["C", 0.3333, 0.0, 0.1264], ["C", 0.1667, 0.1667, 0.1264], ["C", 0.3333, 0.5, 0.1264], ["C", 0.5, 0.8333, 0.1264], ["C", 0.5, 0.3333, 0.1264], ["C", 0.6667, 0.6667, 0.1264], ["C", 0.8333, 0.0, 0.1264], ["C", 0.6667, 0.1667, 0.1264], ["C", 0.8333, 0.5, 0.1264], ["C", 0.0, 0.8333, 0.1264], ["C", 0.0, 0.3333, 0.1264], ["Si", 0.1667, 0.6667, 0.1685], ["Si", 0.3333, 0.0, 0.1685], ["Si", 0.1667, 0.1667, 0.1685], ["Si", 0.3333, 0.5, 0.1685], ["Si", 0.5, 0.8333, 0.1685], ["Si", 0.5, 0.3333, 0.1685], ["Si", 0.6667, 0.6667, 0.1685], ["Si", 0.8333, 0.0, 0.1685], ["Si", 0.6667, 0.1667, 0.1685], ["Si", 0.8333, 0.5, 0.1685], ["Si", 0.0, 0.8333, 0.1685], ["Si", 0.0, 0.3333, 0.1685], ["C", 1.0, 0.5, 0.1824], ["C", 0.1667, 0.8333, 0.1824], ["C", 0.0, 0.0, 0.1824], ["C", 0.1667, 0.3333, 0.1824], ["C", 0.3333, 0.6667, 0.1824], ["C", 0.3333, 0.1667, 0.1824], ["C", 0.5, 0.5, 0.1824], ["C", 0.6667, 0.8333, 0.1824], ["C", 0.5, 1.0, 0.1824], ["C", 0.6667, 0.3333, 0.1824], ["C", 0.8333, 0.6667, 0.1824], ["C", 0.8333, 0.1667, 0.1824], ["Si", 1.0, 0.5, 0.2246], ["Si", 0.1667, 0.8333, 0.2246], ["Si", 0.0, 0.0, 0.2246], ["Si", 0.1667, 0.3333, 0.2246], ["Si", 0.3333, 0.6667, 0.2246], ["Si", 0.3333, 0.1667, 0.2246], ["Si", 0.5, 0.5, 0.2246], ["Si", 0.6667, 0.8333, 0.2246], ["Si", 0.5, 1.0, 0.2246], ["Si", 0.6667, 0.3333, 0.2246], ["Si", 0.8333, 0.6667, 0.2246], ["Si", 0.8333, 0.1667, 0.2246], ["C", 0.1667, 0.6667, 0.2387], ["C", 0.3333, 0.0, 0.2387], ["C", 0.1667, 0.1667, 0.2387], ["C", 0.3333, 0.5, 0.2387], ["C", 0.5, 0.8333, 0.2387], ["C", 0.5, 0.3333, 0.2387], ["C", 0.6667, 0.6667, 0.2387], ["C", 0.8333, 0.0, 0.2387], ["C", 0.6667, 0.1667, 0.2387], ["C", 0.8333, 0.5, 0.2387], ["C", 0.0, 0.8333, 0.2387], ["C", 0.0, 0.3333, 0.2387], ["H", 0.1667, 0.6667, 0.2625], ["H", 0.3333, 0.0, 0.2625], ["H", 0.1667, 0.1667, 0.2625], ["H", 0.3333, 0.5, 0.2625], ["H", 0.5, 0.8333, 0.2625], ["H", 0.5, 0.3333, 0.2625], ["H", 0.6667, 0.6667, 0.2625], ["H", 0.8333, 0.0, 0.2625], ["H", 0.6667, 0.1667, 0.2625], ["H", 0.8333, 0.5, 0.2625], ["H", 0.0, 0.8333, 0.2625], ["H", 0.0, 0.3333, 0.2625], ["Al", 0.0169, 0.3224, 0.7057], ["O", 0.5529, 0.0091, 0.8124], ["O", 0.8534, 0.9661, 0.7093], ["Al", 0.8134, 0.0067, 0.9424], ["O", 0.7155, 0.9405, 0.7598], ["O", 0.8186, 0.4078, 0.813], ["N", 0.5537, 0.1954, 0.6998], ["O", 0.5172, 0.0481, 0.6477], ["O", 0.3552, 0.7444, 0.8594], ["Al", 0.699, 0.3451, 0.7208], ["O", 0.655, 0.8621, 0.9643], ["O", 0.6374, 0.7308, 0.7023], ["Al", 0.2257, 0.1507, 0.7782], ["Al", 0.694, 0.1377, 0.8884], ["Al", 0.3808, 0.4301, 0.7393], ["Al", 0.8275, 0.3705, 0.7755], ["O", 0.2333, 0.4804, 0.9117], ["N", 0.8376, 0.6693, 0.6511], ["O", 0.3335, 0.9287, 0.6976], ["Al", 0.0888, 0.3545, 0.7821], ["Al", 0.5025, 0.0232, 0.7194], ["Al", 0.0056, 0.8384, 0.7643], ["Al", 0.1591, 0.1712, 0.6611], ["N", 0.1942, 0.2127, 0.8702], ["O", 0.5415, 0.5683, 0.7602], ["O", 0.8442, 0.8852, 0.918], ["Al", 0.6935, 0.1838, 0.6721], ["O", 0.6631, 0.7269, 0.8628], ["O", 0.1562, 0.8326, 0.6463], ["O", 0.6463, 0.3528, 0.9596], ["O", 0.9924, 0.9091, 0.8454], ["O", 0.0182, 0.7579, 0.7986], ["O", 0.1896, 0.3391, 0.6462], ["Al", 0.2765, 0.9718, 0.9402], ["O", 0.996, 0.2484, 0.7434], ["O", 0.0095, 0.001, 0.6466], ["O", 0.4979, 0.5184, 0.6496], ["Al", 0.6726, 0.5318, 0.947], ["O", 0.5298, 0.724, 0.9144], ["Al", 0.1341, 0.8936, 0.8264], ["O", 0.8144, 0.2187, 0.8544], ["N", 0.744, 0.5983, 0.9108], ["O", 0.1671, 0.4835, 0.6937], ["O", 0.4561, 0.9578, 0.9623], ["O", 0.8376, 0.6822, 0.9647], ["O", 0.7287, 0.2289, 0.7488], ["O", 0.0721, 0.9223, 0.6983], ["Al", 0.371, 0.9207, 0.8836], ["O", 0.7173, 0.4979, 0.6984], ["Al", 0.1349, 0.0212, 0.8782], ["Al", 0.3218, 0.4979, 0.6698], ["O", 0.0438, 0.6596, 0.6915], ["Al", 0.5059, 0.2375, 0.9281], ["N", 0.3179, 0.6505, 0.6505], ["Al", 0.4833, 0.821, 0.9421], ["O", 0.3398, 0.7921, 0.9131], ["O", 0.4561, 0.6969, 0.814], ["O", 0.8277, 0.751, 0.7523], ["Al", 0.6057, 0.5652, 0.684], ["O", 0.8569, 0.1615, 0.9641], ["O", 0.0745, 0.02, 0.7552], ["N", 0.3152, 0.1585, 0.651], ["Al", 0.7096, 0.592, 0.7729], ["Al", 0.7318, 0.4571, 0.8882], ["O", 0.1806, 0.3452, 0.9646], ["O", 0.7357, 0.9415, 0.8297], ["Al", 0.812, 0.1244, 0.7559], ["O", 0.97, 0.9824, 0.9645], ["Al", 0.2737, 0.6372, 0.8278], ["Al", 0.1571, 0.8226, 0.7098], ["Al", 0.3648, 0.6469, 0.8938], ["Al", 0.3972, 0.9596, 0.7906], ["Al", 0.6923, 0.733, 0.9025], ["N", 0.7253, 0.6423, 0.8129], ["O", 0.3383, 0.6615, 0.9641], ["O", 0.403, 0.0607, 0.9108], ["O", 0.8922, 0.5178, 0.8626], ["O", 0.1399, 0.8417, 0.9638], ["O", 0.0345, 0.5047, 0.9623], ["Al", 0.9625, 0.8425, 0.9399], ["Al", 0.4284, 0.5528, 0.7907], ["O", 0.8209, 0.1592, 0.649], ["O", 0.7077, 0.3457, 0.6483], ["O", 0.4158, 0.4685, 0.7012], ["O", 0.5258, 0.5275, 0.9649], ["O", 0.8549, 0.3393, 0.6966], ["Al", 0.8013, 0.819, 0.8354], ["Al", 0.151, 0.6112, 0.669], ["O", 0.4017, 0.4274, 0.8189], ["O", 0.5491, 0.9927, 0.8681], ["O", 0.023, 0.4872, 0.7714], ["O", 0.2636, 0.024, 0.799], ["Al", 0.4074, 0.0882, 0.6728], ["O", 0.6679, 0.2808, 0.9022], ["Al", 0.7042, 0.9033, 0.6827], ["O", 0.3932, 0.5163, 0.8705], ["Al", 0.2164, 0.3203, 0.8361], ["O", 0.1167, 0.7781, 0.7475], ["O", 0.343, 0.2628, 0.7517], ["O", 0.1182, 0.9398, 0.9147], ["Al", 0.0356, 0.0484, 0.7177], ["O", 0.868, 0.2138, 0.7926], ["O", 0.0986, 0.2034, 0.6956], ["Al", 0.0038, 0.8357, 0.662], ["Al", 0.3091, 0.3626, 0.8968], ["Al", 0.7321, 0.8271, 0.7351], ["O", 0.2745, 0.4756, 0.7662], ["O", 0.2589, 0.7656, 0.8029], ["Al", 0.1829, 0.4937, 0.9483], ["O", 0.1416, 0.2269, 0.8002], ["O", 0.4338, 0.9662, 0.7543], ["O", 0.6392, 0.0104, 0.6977], ["O", 0.7161, 0.0391, 0.9152], ["Al", 0.1084, 0.6726, 0.7785], ["Al", 0.8507, 0.5142, 0.6699], ["Al", 0.9389, 0.4, 0.8424], ["O", 0.2347, 0.9327, 0.86], ["Al", 0.541, 0.864, 0.8395], ["O", 0.4446, 0.3494, 0.9149], ["Al", 0.7471, 0.1078, 0.8215], ["Al", 0.7744, 0.5215, 0.8325], ["N", 0.125, 0.4461, 0.8274], ["Al", 0.5396, 0.5418, 0.8469], ["O", 0.9948, 0.5077, 0.6462], ["O", 0.3508, 0.1444, 0.961], ["O", 0.6223, 0.4379, 0.856], ["O", 0.6798, 0.8455, 0.647], ["O", 0.7438, 0.4603, 0.7575]]}, "structure_after_r2scan": {"lattice_angstrom": [[9.228, 5.328, 0.0], [-9.228, 5.328, 0.0], [0.0, 0.0, 44.842]], "sites_fractional": [["Si", 0.9996, 0.5007, 0.6093], ["Si", 0.1669, 0.8332, 0.61], ["Si", 0.9984, 0.9989, 0.6086], ["Si", 0.1715, 0.3373, 0.6091], ["Si", 0.3329, 0.6664, 0.6133], ["Si", 0.3333, 0.165, 0.6131], ["Si", 0.5024, 0.5033, 0.6121], ["Si", 0.6681, 0.8352, 0.6114], ["Si", 0.503, 0.0065, 0.6113], ["Si", 0.674, 0.3346, 0.6117], ["Si", 0.8306, 0.6649, 0.6124], ["Si", 0.832, 0.1646, 0.6123], ["C", 0.168, 0.6672, 0.5969], ["C", 0.3343, 0.0008, 0.5973], ["C", 0.1676, 0.1673, 0.597], ["C", 0.3375, 0.5029, 0.597], ["C", 0.5001, 0.8356, 0.5988], ["C", 0.5028, 0.3342, 0.5995], ["C", 0.6668, 0.6676, 0.5976], ["C", 0.8338, 0.0011, 0.5969], ["C", 0.6697, 0.1685, 0.5967], ["C", 0.8338, 0.5016, 0.5966], ["C", 0.9983, 0.8322, 0.5967], ["C", 0.0007, 0.3327, 0.5978], ["Si", 0.1674, 0.6669, 0.555], ["Si", 0.3337, 0.0003, 0.5552], ["Si", 0.1672, 0.1666, 0.5548], ["Si", 0.3346, 0.5011, 0.555], ["Si", 0.4995, 0.8335, 0.5558], ["Si", 0.5006, 0.3333, 0.556], ["Si", 0.6666, 0.6665, 0.5554], ["Si", 0.833, 0.0003, 0.5549], ["Si", 0.6673, 0.167, 0.555], ["Si", 0.833, 0.5005, 0.5549], ["Si", 0.999, 0.8324, 0.5548], ["Si", 0.9996, 0.3327, 0.5551], ["C", 0.1667, 0.5, 0.5411], ["C", 0.3333, 0.8333, 0.5411], ["C", 0.1667, 1.0, 0.5411], ["C", 0.3333, 0.3333, 0.5411], ["C", 0.5, 0.6667, 0.5411], ["C", 0.5, 0.1667, 0.5411], ["C", 0.6667, 0.5, 0.5411], ["C", 0.8333, 0.8333, 0.5411], ["C", 0.6667, 1.0, 0.5411], ["C", 0.8333, 0.3333, 0.5411], ["C", 0.0, 0.6667, 0.5411], ["C", 0.0, 0.1667, 0.5411], ["Si", 0.1667, 0.5, 0.4988], ["Si", 0.3333, 0.8333, 0.4988], ["Si", 0.1667, 1.0, 0.4988], ["Si", 0.3333, 0.3333, 0.4988], ["Si", 0.5, 0.6667, 0.4988], ["Si", 0.5, 0.1667, 0.4988], ["Si", 0.6667, 0.5, 0.4988], ["Si", 0.8333, 0.8333, 0.4988], ["Si", 0.6667, 1.0, 0.4988], ["Si", 0.8333, 0.3333, 0.4988], ["Si", 0.0, 0.6667, 0.4988], ["Si", 0.0, 0.1667, 0.4988], ["C", 0.1667, 0.6667, 0.4848], ["C", 0.3333, 0.0, 0.4848], ["C", 0.1667, 0.1667, 0.4848], ["C", 0.3333, 0.5, 0.4848], ["C", 0.5, 0.8333, 0.4848], ["C", 0.5, 0.3333, 0.4848], ["C", 0.6667, 0.6667, 0.4848], ["C", 0.8333, 0.0, 0.4848], ["C", 0.6667, 0.1667, 0.4848], ["C", 0.8333, 0.5, 0.4848], ["C", 0.0, 0.8333, 0.4848], ["C", 0.0, 0.3333, 0.4848], ["Si", 0.1667, 0.6667, 0.4427], ["Si", 0.3333, 0.0, 0.4427], ["Si", 0.1667, 0.1667, 0.4427], ["Si", 0.3333, 0.5, 0.4427], ["Si", 0.5, 0.8333, 0.4427], ["Si", 0.5, 0.3333, 0.4427], ["Si", 0.6667, 0.6667, 0.4427], ["Si", 0.8333, 0.0, 0.4427], ["Si", 0.6667, 0.1667, 0.4427], ["Si", 0.8333, 0.5, 0.4427], ["Si", 0.0, 0.8333, 0.4427], ["Si", 0.0, 0.3333, 0.4427], ["C", 1.0, 0.5, 0.4288], ["C", 0.1667, 0.8333, 0.4288], ["C", 0.0, 0.0, 0.4288], ["C", 0.1667, 0.3333, 0.4288], ["C", 0.3333, 0.6667, 0.4288], ["C", 0.3333, 0.1667, 0.4288], ["C", 0.5, 0.5, 0.4288], ["C", 0.6667, 0.8333, 0.4288], ["C", 0.5, 1.0, 0.4288], ["C", 0.6667, 0.3333, 0.4288], ["C", 0.8333, 0.6667, 0.4288], ["C", 0.8333, 0.1667, 0.4288], ["Si", 1.0, 0.5, 0.3865], ["Si", 0.1667, 0.8333, 0.3865], ["Si", 0.0, 0.0, 0.3865], ["Si", 0.1667, 0.3333, 0.3865], ["Si", 0.3333, 0.6667, 0.3865], ["Si", 0.3333, 0.1667, 0.3865], ["Si", 0.5, 0.5, 0.3865], ["Si", 0.6667, 0.8333, 0.3865], ["Si", 0.5, 1.0, 0.3865], ["Si", 0.6667, 0.3333, 0.3865], ["Si", 0.8333, 0.6667, 0.3865], ["Si", 0.8333, 0.1667, 0.3865], ["C", 0.1667, 0.6667, 0.3725], ["C", 0.3333, 0.0, 0.3725], ["C", 0.1667, 0.1667, 0.3725], ["C", 0.3333, 0.5, 0.3725], ["C", 0.5, 0.8333, 0.3725], ["C", 0.5, 0.3333, 0.3725], ["C", 0.6667, 0.6667, 0.3725], ["C", 0.8333, 0.0, 0.3725], ["C", 0.6667, 0.1667, 0.3725], ["C", 0.8333, 0.5, 0.3725], ["C", 0.0, 0.8333, 0.3725], ["C", 0.0, 0.3333, 0.3725], ["H", 0.1667, 0.6667, 0.3486], ["H", 0.3333, 0.0, 0.3486], ["H", 0.1667, 0.1667, 0.3486], ["H", 0.3333, 0.5, 0.3486], ["H", 0.5, 0.8333, 0.3486], ["H", 0.5, 0.3333, 0.3486], ["H", 0.6667, 0.6667, 0.3486], ["H", 0.8333, 0.0, 0.3486], ["H", 0.6667, 0.1667, 0.3486], ["H", 0.8333, 0.5, 0.3486], ["H", 0.0, 0.8333, 0.3486], ["H", 0.0, 0.3333, 0.3486], ["Si", 0.0042, 0.4982, 0.9981], ["Si", 0.16, 0.8309, 0.001], ["Si", 0.9942, 0.998, 0.001], ["Si", 0.1676, 0.3311, 0.0001], ["Si", 0.3341, 0.6651, 0.0007], ["Si", 0.3349, 0.1619, 0.9982], ["Si", 0.5013, 0.5029, 0.0003], ["Si", 0.6638, 0.835, 0.0016], ["Si", 0.4902, 0.9902, 0.9988], ["Si", 0.6613, 0.3319, 0.9976], ["Si", 0.8349, 0.6705, 0.0019], ["Si", 0.8369, 0.1661, 0.9987], ["C", 0.1661, 0.6667, 0.0136], ["C", 0.33, 0.9966, 0.014], ["C", 0.1673, 0.1631, 0.0124], ["C", 0.3336, 0.4991, 0.0145], ["C", 0.4971, 0.8315, 0.0148], ["C", 0.4973, 0.3312, 0.0131], ["C", 0.6675, 0.6693, 0.0149], ["C", 0.831, 0.9998, 0.0152], ["C", 0.6628, 0.1637, 0.0104], ["C", 0.8327, 0.4977, 0.0117], ["C", 0.9984, 0.834, 0.0154], ["C", 0.9999, 0.3322, 0.014], ["Si", 0.1666, 0.6665, 0.0559], ["Si", 0.3328, 0.9994, 0.056], ["Si", 0.1672, 0.1661, 0.0555], ["Si", 0.3335, 0.4999, 0.0562], ["Si", 0.4992, 0.833, 0.0565], ["Si", 0.499, 0.3324, 0.0556], ["Si", 0.6668, 0.6675, 0.0565], ["Si", 0.833, 0.0001, 0.0565], ["Si", 0.6657, 0.1662, 0.0548], ["Si", 0.8331, 0.4987, 0.0553], ["Si", 0.9996, 0.8335, 0.0568], ["Si", 0.9998, 0.3332, 0.0557], ["C", 0.1667, 0.5, 0.0701], ["C", 0.3333, 0.8333, 0.0701], ["C", 0.1667, 1.0, 0.0701], ["C", 0.3333, 0.3333, 0.0701], ["C", 0.5, 0.6667, 0.0701], ["C", 0.5, 0.1667, 0.0701], ["C", 0.6667, 0.5, 0.0701], ["C", 0.8333, 0.8333, 0.0701], ["C", 0.6667, 1.0, 0.0701], ["C", 0.8333, 0.3333, 0.0701], ["C", 0.0, 0.6667, 0.0701], ["C", 0.0, 0.1667, 0.0701], ["Si", 0.1667, 0.5, 0.1123], ["Si", 0.3333, 0.8333, 0.1123], ["Si", 0.1667, 1.0, 0.1123], ["Si", 0.3333, 0.3333, 0.1123], ["Si", 0.5, 0.6667, 0.1123], ["Si", 0.5, 0.1667, 0.1123], ["Si", 0.6667, 0.5, 0.1123], ["Si", 0.8333, 0.8333, 0.1123], ["Si", 0.6667, 1.0, 0.1123], ["Si", 0.8333, 0.3333, 0.1123], ["Si", 0.0, 0.6667, 0.1123], ["Si", 0.0, 0.1667, 0.1123], ["C", 0.1667, 0.6667, 0.1264], ["C", 0.3333, 0.0, 0.1264], ["C", 0.1667, 0.1667, 0.1264], ["C", 0.3333, 0.5, 0.1264], ["C", 0.5, 0.8333, 0.1264], ["C", 0.5, 0.3333, 0.1264], ["C", 0.6667, 0.6667, 0.1264], ["C", 0.8333, 0.0, 0.1264], ["C", 0.6667, 0.1667, 0.1264], ["C", 0.8333, 0.5, 0.1264], ["C", 0.0, 0.8333, 0.1264], ["C", 0.0, 0.3333, 0.1264], ["Si", 0.1667, 0.6667, 0.1685], ["Si", 0.3333, 0.0, 0.1685], ["Si", 0.1667, 0.1667, 0.1685], ["Si", 0.3333, 0.5, 0.1685], ["Si", 0.5, 0.8333, 0.1685], ["Si", 0.5, 0.3333, 0.1685], ["Si", 0.6667, 0.6667, 0.1685], ["Si", 0.8333, 0.0, 0.1685], ["Si", 0.6667, 0.1667, 0.1685], ["Si", 0.8333, 0.5, 0.1685], ["Si", 0.0, 0.8333, 0.1685], ["Si", 0.0, 0.3333, 0.1685], ["C", 1.0, 0.5, 0.1824], ["C", 0.1667, 0.8333, 0.1824], ["C", 0.0, 0.0, 0.1824], ["C", 0.1667, 0.3333, 0.1824], ["C", 0.3333, 0.6667, 0.1824], ["C", 0.3333, 0.1667, 0.1824], ["C", 0.5, 0.5, 0.1824], ["C", 0.6667, 0.8333, 0.1824], ["C", 0.5, 1.0, 0.1824], ["C", 0.6667, 0.3333, 0.1824], ["C", 0.8333, 0.6667, 0.1824], ["C", 0.8333, 0.1667, 0.1824], ["Si", 1.0, 0.5, 0.2246], ["Si", 0.1667, 0.8333, 0.2246], ["Si", 0.0, 0.0, 0.2246], ["Si", 0.1667, 0.3333, 0.2246], ["Si", 0.3333, 0.6667, 0.2246], ["Si", 0.3333, 0.1667, 0.2246], ["Si", 0.5, 0.5, 0.2246], ["Si", 0.6667, 0.8333, 0.2246], ["Si", 0.5, 1.0, 0.2246], ["Si", 0.6667, 0.3333, 0.2246], ["Si", 0.8333, 0.6667, 0.2246], ["Si", 0.8333, 0.1667, 0.2246], ["C", 0.1667, 0.6667, 0.2387], ["C", 0.3333, 0.0, 0.2387], ["C", 0.1667, 0.1667, 0.2387], ["C", 0.3333, 0.5, 0.2387], ["C", 0.5, 0.8333, 0.2387], ["C", 0.5, 0.3333, 0.2387], ["C", 0.6667, 0.6667, 0.2387], ["C", 0.8333, 0.0, 0.2387], ["C", 0.6667, 0.1667, 0.2387], ["C", 0.8333, 0.5, 0.2387], ["C", 0.0, 0.8333, 0.2387], ["C", 0.0, 0.3333, 0.2387], ["H", 0.1667, 0.6667, 0.2625], ["H", 0.3333, 0.0, 0.2625], ["H", 0.1667, 0.1667, 0.2625], ["H", 0.3333, 0.5, 0.2625], ["H", 0.5, 0.8333, 0.2625], ["H", 0.5, 0.3333, 0.2625], ["H", 0.6667, 0.6667, 0.2625], ["H", 0.8333, 0.0, 0.2625], ["H", 0.6667, 0.1667, 0.2625], ["H", 0.8333, 0.5, 0.2625], ["H", 0.0, 0.8333, 0.2625], ["H", 0.0, 0.3333, 0.2625], ["Al", 0.0133, 0.3107, 0.7063], ["O", 0.5454, 0.9915, 0.8125], ["O", 0.85, 0.9566, 0.7098], ["Al", 0.8073, 0.995, 0.9435], ["O", 0.7127, 0.9252, 0.7606], ["O", 0.8083, 0.3859, 0.8135], ["N", 0.5515, 0.1856, 0.6998], ["O", 0.515, 0.0441, 0.6475], ["O", 0.348, 0.7307, 0.8592], ["Al", 0.6976, 0.3337, 0.7208], ["O", 0.6538, 0.8538, 0.9649], ["O", 0.6355, 0.7207, 0.7025], ["Al", 0.221, 0.1357, 0.7779], ["Al", 0.6803, 0.1183, 0.8901], ["Al", 0.3753, 0.4162, 0.739], ["Al", 0.8209, 0.354, 0.7759], ["O", 0.2259, 0.4727, 0.9114], ["N", 0.8341, 0.663, 0.6514], ["O", 0.3297, 0.9209, 0.6975], ["Al", 0.083, 0.3386, 0.7823], ["Al", 0.4992, 0.0127, 0.719], ["Al", 0.0013, 0.8231, 0.7639], ["Al", 0.1573, 0.1654, 0.6611], ["N", 0.1848, 0.1996, 0.8705], ["O", 0.5357, 0.5508, 0.7604], ["O", 0.8407, 0.8776, 0.9181], ["Al", 0.6899, 0.1755, 0.6716], ["O", 0.6605, 0.7087, 0.8633], ["O", 0.152, 0.8287, 0.6464], ["O", 0.6458, 0.3471, 0.9598], ["O", 0.9861, 0.8948, 0.8451], ["O", 0.0173, 0.7458, 0.7983], ["O", 0.1885, 0.3333, 0.6463], ["Al", 0.2833, 0.9629, 0.9414], ["O", 0.9918, 0.2334, 0.7438], ["O", 0.0069, 0.997, 0.6467], ["O", 0.4965, 0.5133, 0.6496], ["Al", 0.6772, 0.5269, 0.9478], ["O", 0.5281, 0.7131, 0.914], ["Al", 0.1288, 0.8826, 0.8262], ["O", 0.8076, 0.1993, 0.8559], ["N", 0.7397, 0.5841, 0.911], ["O", 0.164, 0.4717, 0.6943], ["O", 0.4506, 0.9519, 0.9624], ["O", 0.8394, 0.6807, 0.9647], ["O", 0.7258, 0.2145, 0.7489], ["O", 0.0671, 0.9114, 0.6984], ["Al", 0.3647, 0.9109, 0.8835], ["O", 0.7159, 0.4883, 0.6986], ["Al", 0.1295, 0.0098, 0.8786], ["Al", 0.3218, 0.4912, 0.6698], ["O", 0.0404, 0.6478, 0.6915], ["Al", 0.4994, 0.2296, 0.929], ["N", 0.3137, 0.6421, 0.6509], ["Al", 0.4973, 0.8307, 0.9399], ["O", 0.3399, 0.7858, 0.9128], ["O", 0.451, 0.6786, 0.8147], ["O", 0.8231, 0.7356, 0.7523], ["Al", 0.6059, 0.557, 0.6836], ["O", 0.8526, 0.1551, 0.9633], ["O", 0.0685, 0.0048, 0.7555], ["N", 0.3134, 0.1534, 0.6513], ["Al", 0.7047, 0.5769, 0.7729], ["Al", 0.7273, 0.4422, 0.8887], ["O", 0.1797, 0.3437, 0.9643], ["O", 0.727, 0.9234, 0.8303], ["Al", 0.8074, 0.109, 0.7565], ["O", 0.9677, 0.9796, 0.9646], ["Al", 0.2675, 0.6196, 0.828], ["Al", 0.1533, 0.8117, 0.7093], ["Al", 0.3622, 0.6373, 0.8942], ["Al", 0.3915, 0.9422, 0.7901], ["Al", 0.6906, 0.7202, 0.9029], ["N", 0.7192, 0.6244, 0.813], ["O", 0.3402, 0.6604, 0.9635], ["O", 0.4016, 0.0521, 0.9108], ["O", 0.8853, 0.4997, 0.8627], ["O", 0.1383, 0.8393, 0.9642], ["O", 0.0339, 0.5028, 0.9623], ["Al", 0.9676, 0.8427, 0.9409], ["Al", 0.4238, 0.5359, 0.7911], ["O", 0.818, 0.1536, 0.6487], ["O", 0.7066, 0.3408, 0.6483], ["O", 0.4144, 0.4596, 0.7012], ["O", 0.529, 0.5222, 0.9649], ["O", 0.8526, 0.3287, 0.6971], ["Al", 0.794, 0.8015, 0.8354], ["Al", 0.1464, 0.597, 0.6695], ["O", 0.3956, 0.4108, 0.8194], ["O", 0.5427, 0.9787, 0.868], ["O", 0.0161, 0.4715, 0.7719], ["O", 0.2605, 0.0099, 0.7988], ["Al", 0.4043, 0.081, 0.6728], ["O", 0.6639, 0.2671, 0.9033], ["Al", 0.7013, 0.8935, 0.6829], ["O", 0.3876, 0.5041, 0.8708], ["Al", 0.2086, 0.3041, 0.8361], ["O", 0.1122, 0.7634, 0.747], ["O", 0.3349, 0.2472, 0.751], ["O", 0.1175, 0.9315, 0.9148], ["Al", 0.0324, 0.0382, 0.7181], ["O", 0.8618, 0.1962, 0.7933], ["O", 0.0968, 0.1934, 0.696], ["Al", 1.0, 0.8312, 0.6617], ["Al", 0.2994, 0.3509, 0.8969], ["Al", 0.7297, 0.8147, 0.7352], ["O", 0.2693, 0.46, 0.7665], ["O", 0.2561, 0.7472, 0.8019], ["Al", 0.184, 0.4939, 0.9484], ["O", 0.1361, 0.2106, 0.8001], ["O", 0.431, 0.9517, 0.7538], ["O", 0.6348, 0.9991, 0.6974], ["O", 0.6789, 0.0079, 0.9188], ["Al", 0.1048, 0.6579, 0.7779], ["Al", 0.8492, 0.508, 0.6697], ["Al", 0.9315, 0.3805, 0.8429], ["O", 0.2294, 0.9217, 0.8599], ["Al", 0.5322, 0.8478, 0.8393], ["O", 0.4346, 0.3352, 0.9143], ["Al", 0.7396, 0.0907, 0.8224], ["Al", 0.7665, 0.5022, 0.8328], ["N", 0.118, 0.4285, 0.8275], ["Al", 0.5333, 0.5255, 0.8477], ["O", 0.992, 0.5004, 0.6462], ["O", 0.3523, 0.1392, 0.9612], ["O", 0.6161, 0.4213, 0.8566], ["O", 0.6788, 0.84, 0.6471], ["O", 0.7376, 0.4442, 0.7578]]}, "definitions": "The barrier for holes is the channel's valence edge less the insulator's, and that for electrons is the insulator's conduction edge less the channel's. By our own rule, the glass's valence edge passes over one filled level for every 20 anions, which in oxides usually puts it 0.2 to 0.7 eV under the highest, and with nitrogen can put it further. Its conduction edge passes over up to as many empty levels that are spread over fewer than ten atoms.", "run_times": ["r²SCAN and HSE06 on the channel's crystal (8 atoms): 8 s on 16 vCPUs (Intel Xeon).", "melt, quench and vibrations of the glass with PET-MAD, 6 runs (124 atoms): 1,336 to 3,092 s each on 4 vCPUs (AMD EPYC, Intel Xeon).", "r²SCAN relaxation of the glass in the DFT code, 6 runs (124 atoms): 96 to 401 s each on 16 vCPUs (AMD EPYC, Intel Xeon).", "levels of the glass in the DFT code, once with HSE06 and twice with dielectric-dependent PBE0, 6 runs (124 atoms): 102 to 258 s each on 16 vCPUs (AMD EPYC, Intel Xeon).", "melt and quench of the insulator on the channel with PET-MAD, 10 runs (296 atoms): 964 to 4,364 s each on 16 vCPUs (AMD EPYC, Intel Xeon).", "r²SCAN relaxation of the stack in the DFT code, 10 runs (392 atoms): 112 to 339 s each on 16 vCPUs (AMD EPYC, Intel Xeon)."]}